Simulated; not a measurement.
{"formula": "MnSnGeO5", "space_group": "C2/c", "property": "orbital make-up of the electronic states", "method": {"name": "r²SCAN+U (U = 1.7 eV on Mn), with Löwdin's projections of the states", "program": "our DFT code", "known_error": "In our tests on eleven compounds of Cr to Ni, VASP's U, which acts on other orbitals than our DFT code's, gave the d states 1 to 9 points more of the valence edge, in one made the lowest empty state another band's, and moved the d states' centre up by up to 0.4 eV and the anion's p down by up to 0.6 in the five where those were compared, while another choice of orbitals often changes a share by 10 to 60% of itself."}, "notes": ["Our DFT code projects the states on free atoms' orbitals, made orthogonal by Löwdin's method, and our own script averages over energy, so counts and shares are approximate.", "A shell's centre is the mean energy of the middle 80% of its filled states, over all its element's atoms, and its marks are the means around their 10% and 90% points. Its count includes its share of the bonds, so a formally empty shell has one too.", "What a shell has below the lowest energy that is counted, as in the 2s bands of N, O and F, is left out, so its count can be short.", "Energies are from the valence-band top, and states are counted down to −12 eV, or −17 for Sn 5s and Ge 4s. A shell may have gaps between its marks, so its centre is a mean and needn't be a level. Weight in a distant band can pull a mark far out, and the centre too.", "The U lowers the filled states of the shell that it acts on and raises the empty ones, so these figures depend on its size.", "The shares of the highest filled and the lowest empty state are means over any states that are degenerate with them. Those within 0.3 eV can differ, since a flatter band nearby can outweigh that state.", "These states are calculated without spin–orbit coupling, which would split Sn 5p.", "The remaining notes are on the crystal's structure and ground state.", "In our tests on oxides of divalent Mn or Ni, the gap in r²SCAN with a U was mostly too narrow, by up to 1.8 eV.", "r²SCAN+U can choose the wrong magnetic order, or give one to a crystal that really has none."], "caution": "Some of these results are doubtful; see the notes after them.", "structure": {"cell": {"a": 6.681, "b": 8.808, "c": 7.299, "beta": 113.77}, "sites": [["Mn", "4e", 0, 0.3312, 0.25], ["Sn", "4a", 0, 0, 0], ["Ge", "4e", 0, 0.6767, 0.25], ["O", "4e", 0, 0.0967, 0.25], ["O", "8f", 0.126, 0.2077, 0.6322], ["O", "8f", 0.1737, 0.4527, 0.9232]], "relaxed_in": "r²SCAN+U (U = 1.7 eV on Mn)", "starting_structure": "a calculated one from the Alexandria database"}, "values": {"filled_shells": {"Mn 3d": {"electrons_per_atom": 5.1, "centre_eV": -2.3, "lower_mark_eV": -4.0, "upper_mark_eV": -0.4}, "Sn 5s": {"electrons_per_atom": 0.6, "centre_eV": -7.18, "lower_mark_eV": -8.8, "upper_mark_eV": -4.5}, "Sn 5p": {"electrons_per_atom": 0.9, "centre_eV": -4.59, "lower_mark_eV": -6.7, "upper_mark_eV": -2.3}, "Ge 4s": {"electrons_per_atom": 0.5, "centre_eV": -7.75, "lower_mark_eV": -8.6, "upper_mark_eV": -5.4}, "Ge 4p": {"electrons_per_atom": 1.0, "centre_eV": -4.73, "lower_mark_eV": -6.2, "upper_mark_eV": -2.7}, "O 2p": {"electrons_per_atom": 5.1, "centre_eV": -3.04, "lower_mark_eV": -6.2, "upper_mark_eV": -1.1}}, "shares_within_0.3_eV_of_the_valence_band_top_percent": {"O 2p": 50, "Mn 3d": 44, "Sn 5p": 1, "Ge 4p": 1, "the rest": 4}, "shares_within_0.3_eV_of_the_conduction_band_bottom_percent": {"Sn 5s": 21, "Ge 4s": 13, "O 2p": 11, "Mn 3d": 1, "Sn 5p": 1, "the rest": 52}, "shares_of_the_highest_filled_state_percent": {"O 2p": 54, "Mn 3d": 41, "the rest": 4}, "shares_of_the_lowest_empty_state_percent": {"Sn 5s": 21, "Ge 4s": 13, "O 2p": 8, "Mn 3d": 1, "the rest": 56}}, "ground_state": {"method": "r²SCAN+U", "program": "our DFT code", "energy_above_hull_meV_per_atom": 44, "magnetic_order": "antiferromagnetic"}, "notes_on_the_results": {"notes": ["The rest of the states lies in shells that aren't named, such as most elements' outer s, or in no orbital, as between the atoms. At the conduction-band bottom it is so large that the named shells are a poor description. Most metals' empty p shells aren't projected on, so their neighbours' counts and shares take in part of that weight."]}, "run_times": {"this_property": ["Our DFT code, r²SCAN+U single point with density of states (16 atoms, 100 k-points, 1,089-point k-mesh for the density of states, spin-polarised): 2.2 min on 16 vCPUs (AMD EPYC)."]}}